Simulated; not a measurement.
{"property": "formation energy and charge levels of a defect in a 2D semiconductor or insulator", "host": "monolayer PtS₂ (1T)", "formula": "PtS2", "defect": "N on a site of S", "symbol": "N_S", "series": ["Atoms on a site of S, in monolayer PtS₂, with what is put in changing", "Monolayers with N on the site of an anion, with the host changing"], "method": "Plane-wave PAW DFT in our DFT code, on a free-standing monolayer that repeats only in its plane, with no symmetry and no vibrations. r²SCAN+rVV10 made 69 rough relaxations in a cell of 36 sites at one k-point, from different sites, remade bonds, random moves and net spins, and from the lowest neutral shapes among 120 relaxations in the learned potential PET-MAD and in another. r²SCAN+rVV10 relaxed the lowest few at each charge in the main cell of 75 sites at Γ, and HSE06, which has no dispersion here, relaxed the lowest few of those, and each charge's shape at the next. r²SCAN+rVV10 also tried HSE06's lowest. rev-vdW-DF2 relaxed only r²SCAN+rVV10's lowest, or failing that HSE06's. Each of these three functionals has its own lattice, which is held. Forces were brought under 0.025 eV/Å. The charges from −2 to +2 were tried. The screened hybrid is a single point on HSE06's structure. It is r²SCAN with a share of exact exchange that follows the sheet's calculated screening, from 7% at short range to 100% at long range. Spin–orbit coupling is only in the values that name it, which are single points with any moment along the normal. Each listed charge's lowest state in the main cell was tested by our DFT code's search for lower electronic states. A charged cell is corrected to a lone defect by our own form of the dielectric-slab correction (after Komsa and others, Phys. Rev. X 4, 031044), with r²SCAN+rVV10's static polarisabilities and the far atoms' potentials.", "lab_check_and_known_error": "This kind missed its lab check for levels, sites and ionisation energies, and passed it for the type of doping. The levels were measured by tunnelling in Mo and W dichalcogenides on substrates, while these sheets are free, and are themselves uncertain by 0.1 to 0.35 eV. With spin–orbit shifts added, HSE06's one-electron levels missed 21 measured depths by 0.30 eV on average (14% of the gap, against a mark of 10%), mostly by being shallower, and ordered 87% of clearly different pairs rightly. Its charge transition levels missed 12 by 0.29 eV (15%), the screened hybrid's by 0.27 (14%), and both ordered only 55% rightly. HSE06 had the measured type of doping in 24 of 26 cases, and the site, shape or spin in 10 of 14, some of them measured on thicker crystals, and two hosts' ionisation energies missed by 3% on average. Before doubtful measurements were set aside those were 25 of 29, 10 of 15 and, for three hosts, 6%. No formation energy was checked against a measurement. In r²SCAN+rVV10, and mostly in Mo and W dichalcogenides, a cell about twice as large moved formation energies and levels by 0.02 eV on average (under 1% of the mean energy or gap), though a shallow carrier's can move by 0.2. In that functional VASP repeated 49 formation energies to 0.02 eV on average (0.7% of their mean size), and 99 levels to under 0.01 eV (0.3% of the gap). In 59 cases from across this kind, a search with three times the starts found an HSE06 state that was over 0.1 eV lower (4% of a typical gap) at 10 of 195 charges, by up to 0.85 eV, though at none in a Mo or W dichalcogenide.", "definitions": "A defect counts as named while its guests stay near their sites and no other atom leaves its own by most of a bond. Other defects of the same atoms, such as swaps, weren't searched in full. Charge transition levels are thermodynamic, between the lowest shapes and spins found at each charge, and include the weakly screened energy of charging a sheet in vacuum. Of the band gaps, only the screened hybrid's and G₀W₀'s have that energy too, so a level just beyond another method's edge (a negative depth) can be inside a free sheet's gap. The screened hybrid's depths can be a few tenths of an eV too large, as its gap is mostly wider than G₀W₀'s and lacks spin–orbit coupling. A substrate or a dielectric would narrow the gap, and make donors and acceptors shallower. A carrier spreads over the cell if its mean weight on the outer half of the atoms is over 60% of that on all. A charge that is only such a carrier isn't counted, and a method that doesn't hold a charge has no value for its levels. A defect that is positive at mid-gap acts as a donor, and one that is negative as an acceptor, while a neutral one may still be a deep trap. There two charges are given where a level lies within 0.1 eV, and a neutral defect's spread carrier counts as given up. The screening length is 2π times the in-plane polarisability. One-electron levels are Kohn–Sham eigenvalues above that method's valence band, aligned by the far atoms with no charge correction. They're among the ten bands on either side of the last filled one, less those that spread over the cell. Without spin or spin–orbit coupling each holds two electrons. HSE06's solid reservoirs have r²SCAN+rVV10's cells, which are scaled to its own minimum unless they hold layers, chains or molecules. In a limit that is rich in one of the host's elements, the monolayer sets the other's, and no further compound is considered. A method in which the monolayer is unstable against its elements has no such limits. Heights count from the bent sheet, and nearest atoms are in Å from the defect's middle, with z along the normal. Moments are Hirshfeld's. A small v is a vacancy.", "notes": ["HSE06 suits metals poorly, so its formation energies that rest on metallic Pt are less sure, though the levels don't rest on that. In HSE06, r²SCAN+rVV10 and rev-vdW-DF2 that metal has a cohesion of about 4.9, 6.1 and 5.9 eV an atom.", "At the charge +2, r²SCAN+rVV10 didn't hold a further hole at the defect.", "At the charge -2, r²SCAN+rVV10 didn't hold a further electron at the defect."], "host_values": {"lattice_constants_Å": {"HSE06": [3.525], "r²SCAN+rVV10": [3.524], "rev-vdW-DF2": [3.551]}, "bonds_in_HSE06_Å": {"Pt–S": [2.38]}, "band_gap_eV": {"HSE06": 2.69, "screened hybrid": 3.16, "r²SCAN+rVV10": 2.06, "rev-vdW-DF2": 1.76, "r²SCAN+rVV10 with spin–orbit coupling": 2.02, "G₀W₀ from r²SCAN, on HSE06's structure": 3.03}, "valence_band_from_the_vacuum_eV": {"HSE06": -7.02, "screened hybrid": -7.26, "r²SCAN+rVV10": -6.68, "rev-vdW-DF2": -6.56, "r²SCAN+rVV10 with spin–orbit coupling": -6.6}, "static_screening_length_in_r²SCAN+rVV10_Å": 37.1, "carriers_trapped_by_the_perfect_sheet": {"about": "In the same cells and methods, the sheet with no defect was searched for a pair of holes or of electrons that traps itself, from joined atoms and broken bonds, and in HSE06 for a single carrier, from a few distortions. A positive depth means that they are lower trapped than in the band, and a negative one that the state is metastable. No barrier to trapping was calculated, and none of this was checked against a measurement.", "states": [{"carriers": "an electron", "structure_in_HSE06": "No bond is made or broken. The largest moment is 0.37 μB, on Pt.", "transition": "(0/-1)", "below_the_conduction_band_eV": {"HSE06": -0.29, "screened hybrid": 0.0}}, {"carriers": "a hole", "structure_in_HSE06": "No bond is made or broken. The largest moment is 0.27 μB, on S.", "transition": "(+1/0)", "above_the_valence_band_eV": {"HSE06": -0.38}}]}, "formation_energy_eV_per_formula_unit": {"HSE06": -1.43, "r²SCAN+rVV10": -1.1, "rev-vdW-DF2": -0.99}}, "formation_energy_when_neutral_eV": {"from N₂ gas and α-S": {"HSE06": 3.35, "r²SCAN+rVV10": 3.0, "rev-vdW-DF2": 2.98}, "on the two limits": "They are lower bounds, since a guest's own compounds with the host's elements may form first, which can raise them by several eV.", "Pt-rich, with N from N₂ gas": {"HSE06": 2.63, "r²SCAN+rVV10": 2.45, "rev-vdW-DF2": 2.49}, "S-rich, with N from N₂ gas": {"HSE06": 3.35, "r²SCAN+rVV10": 3.0, "rev-vdW-DF2": 2.98}}, "charge_with_the_Fermi_level_at_mid_gap": {"HSE06": "0", "screened hybrid": "0", "r²SCAN+rVV10": "0", "rev-vdW-DF2": "0"}, "charges_stable_within_the_gap": {"HSE06": [0, -1], "screened hybrid": [1, 0, -1]}, "charge_transition_levels": [{"transition": "(+1/0)", "from_the_vacuum_eV": {"HSE06": -7.17, "screened hybrid": -7.08, "r²SCAN+rVV10": -6.87, "rev-vdW-DF2": -6.61, "r²SCAN+rVV10 with spin–orbit coupling": -6.84}, "above_the_valence_band_eV": {"HSE06": -0.15, "screened hybrid": 0.19, "r²SCAN+rVV10": -0.19, "rev-vdW-DF2": -0.05, "r²SCAN+rVV10 with spin–orbit coupling": -0.24}, "below_the_conduction_band_eV": {"HSE06": 2.84, "screened hybrid": 2.97, "r²SCAN+rVV10": 2.25, "rev-vdW-DF2": 1.81, "r²SCAN+rVV10 with spin–orbit coupling": 2.25}}, {"transition": "(0/-1)", "from_the_vacuum_eV": {"HSE06": -4.78, "screened hybrid": -4.82, "r²SCAN+rVV10": -4.83, "rev-vdW-DF2": -5.01, "r²SCAN+rVV10 with spin–orbit coupling": -4.82}, "above_the_valence_band_eV": {"HSE06": 2.24, "screened hybrid": 2.45, "r²SCAN+rVV10": 1.84, "rev-vdW-DF2": 1.55, "r²SCAN+rVV10 with spin–orbit coupling": 1.77}, "below_the_conduction_band_eV": {"HSE06": 0.45, "screened hybrid": 0.71, "r²SCAN+rVV10": 0.22, "rev-vdW-DF2": 0.21, "r²SCAN+rVV10 with spin–orbit coupling": 0.24}}], "agreement_of_the_methods": "HSE06, r²SCAN+rVV10 and rev-vdW-DF2 agree on the sign of the formation energy from the elements, and span 0.37 eV, or 11% of the largest. HSE06, screened hybrid, r²SCAN+rVV10 and rev-vdW-DF2 agree on its charge at mid-gap. From the vacuum, the 4 functionals' (+1/0) levels span 0.56 eV, or 21% of HSE06's gap. From the vacuum, the 4 functionals' (0/-1) levels span 0.23 eV, or 9% of HSE06's gap.", "states": [{"charge": 1, "method": "HSE06", "net_spin_μB": 0, "structure": "One N lies 0.72 Å inwards from a site of S, with 3 Pt at 2.02 Å.", "Bader_charges_e": ["N -0.61"], "one_electron_levels_in_the_gap_eV": {"HSE06": ["0.92: empty, 45% on N, 29% on Pt, 26% on S", "2.64 (×2): empty, 59% on S, 39% on Pt"], "r²SCAN+rVV10 with spin–orbit coupling": ["0.45 (×2): empty", "1.94 (×4): empty"]}, "charge_correction_eV": 0.79, "nearest_atoms": ["N 0.00 0.00 0.42", "Pt 0.00 -1.94 -0.13", "Pt -1.68 0.97 -0.14", "Pt 1.68 0.97 -0.14", "S 1.82 -1.05 -1.40", "S -1.82 -1.05 -1.40", "S 0.00 2.10 -1.40", "S 1.72 -2.98 1.15", "S 3.44 0.00 1.15", "S 1.72 2.98 1.15", "S -1.72 -2.98 1.15", "S -3.44 0.00 1.15", "S -1.72 2.98 1.15"]}, {"charge": 0, "method": "HSE06", "net_spin_μB": 1, "structure": "One N lies 0.61 Å inwards from a site of S, with 3 Pt at 2.07 Å.", "largest_moments_μB": ["N 0.75", "Pt 0.06", "Pt 0.06", "Pt 0.06"], "Bader_charges_e": ["N -0.67"], "one_electron_levels_in_the_gap_eV": {"HSE06": ["2.42: down, empty, 35% on Pt, 34% on S, 31% on N"], "r²SCAN+rVV10 with spin–orbit coupling": ["0.12: filled", "1.66: empty"]}, "nearest_atoms": ["N 0.00 0.00 0.52", "Pt 0.00 -1.96 -0.14", "Pt -1.70 0.98 -0.14", "Pt 1.70 0.98 -0.14", "S 0.00 2.07 -1.39", "S 1.80 -1.04 -1.39", "S -1.80 -1.04 -1.39", "S -1.72 2.99 1.14", "S 1.73 -2.98 1.14", "S 1.72 2.99 1.14", "S -1.73 -2.98 1.14", "S 3.45 -0.01 1.14", "S -3.45 -0.01 1.14"]}, {"charge": -1, "method": "HSE06", "net_spin_μB": 0, "structure": "One N lies 0.41 Å inwards from a site of S, with 3 Pt at 2.12 Å.", "Bader_charges_e": ["N -0.74"], "one_electron_levels_in_the_gap_eV": {"HSE06": ["0.04: filled, 73% on S, 27% on Pt", "0.22 (×2): filled, 60% on S, 24% on Pt, 17% on N", "1.06: filled, 46% on N, 28% on S, 26% on Pt"], "r²SCAN+rVV10 with spin–orbit coupling": ["0.03 (×2): filled", "0.14 (×4): filled", "0.32 (×2): filled", "1.04 (×2): filled"]}, "charge_correction_eV": 0.81, "nearest_atoms": ["N 0.00 0.00 0.71", "Pt 0.00 -1.93 -0.16", "Pt -1.67 0.97 -0.16", "Pt 1.67 0.97 -0.16", "S 0.00 2.05 -1.39", "S 1.78 -1.03 -1.39", "S -1.77 -1.02 -1.39", "S -1.71 2.98 1.12", "S 1.73 -2.97 1.12", "S -1.73 -2.97 1.12", "S 3.44 -0.01 1.12", "S 1.71 2.98 1.12", "S -3.44 -0.01 1.12"]}], "lowest_neutral_shapes_of_the_search": [{"method": "r²SCAN+rVV10, roughly, in the small cell", "above_the_lowest_eV": 0.0, "net_spin_μB": 1, "structure": "One N lies 0.59 Å inwards from a site of S, with 3 Pt at 2.08 Å."}, {"method": "r²SCAN+rVV10, roughly, in the small cell", "above_the_lowest_eV": 1.89, "net_spin_μB": 1, "structure": "One S lies 0.41 Å outwards and 1.12 Å sideways from a site of S, with 1 N at 1.65 Å and 2 Pt at 2.34 and 2.51 Å. From it, that site's other neighbours are 1 Pt at 3.58 Å. One N lies 0.93 Å sideways from a site of S, with 1 S at 1.65 Å and 2 Pt at 2.17 and 2.19 Å. From it, that site's other neighbours are 1 Pt at 3.24 Å. Those two sites are 3.54 Å apart, in one plane of atoms."}, {"method": "r²SCAN+rVV10, roughly, in the small cell", "above_the_lowest_eV": 2.1, "net_spin_μB": 1, "structure": "One S lies 0.10 Å outwards and 0.97 Å sideways from a site of S, with 1 N at 1.78 Å and 2 Pt at 2.29 Å. From it, that site's other neighbours are 1 Pt at 3.32 Å. One N lies 1.08 Å inwards and 0.09 Å sideways from a site of S, with 1 S at 1.78 Å and 3 Pt at 2.11 Å. Those two sites are 3.22 Å apart."}], "run_times": ["r²SCAN+rVV10 single point in our DFT code (36 atoms): 13 s on 4 vCPUs (AMD EPYC).", "r²SCAN+rVV10 rough relaxations of the search, up to eight in turn, in our DFT code, 14 runs (36 atoms): 34 to 3,906 s each on 4 vCPUs (AMD EPYC, Intel Xeon).", "relaxations with a learned potential, and not DFT (36 atoms): 10 s on one shared H100.", "relaxations with the learned potential PET-MAD, and not DFT (36 atoms): 71 s on 16 vCPUs (AMD EPYC).", "r²SCAN+rVV10 single point in our DFT code, 5 runs (75 atoms): 23 to 62 s each on 16 vCPUs (AMD EPYC).", "r²SCAN+rVV10 relaxation in our DFT code, 5 runs (75 atoms): 37 to 279 s each on 16 vCPUs (AMD EPYC, Intel Xeon).", "HSE06 single point in our DFT code (75 atoms): 15 s on one H200.", "HSE06 relaxation in our DFT code, 5 runs (75 atoms): 10 to 23 s each on one H200.", "HSE06 search for a lower electronic state in our DFT code, 3 runs (75 atoms): 23 to 47 s each on one H200.", "r²SCAN+rVV10 search for a lower electronic state in our DFT code, 3 runs (75 atoms): 155 to 230 s each on 16 vCPUs (AMD EPYC).", "screened hybrid single point in our DFT code (75 atoms): 20 s on one H200.", "screened hybrid single point with a search for a lower electronic state in our DFT code, 3 runs (75 atoms): 33 to 49 s each on one H200.", "rev-vdW-DF2 single point in our DFT code (75 atoms): 38 s on 16 vCPUs (AMD EPYC).", "rev-vdW-DF2 relaxation with a search for a lower electronic state in our DFT code, 3 runs (75 atoms): 48 to 142 s each on 16 vCPUs (AMD EPYC).", "r²SCAN+rVV10 spin–orbit single point in our DFT code (75 atoms): 12 s on one H200.", "r²SCAN+rVV10 spin–orbit single point with a search for a lower electronic state in our DFT code, 3 runs (75 atoms): 17 to 21 s each on one H200."]}